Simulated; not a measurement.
{"formula": "BaSr2Ga2Ge2", "space_group": "Immm", "property": "electron–phonon coupling and superconductivity", "method": {"name": "Harmonic phonons and their coupling to the electrons by linear response in r²SCAN, without spin–orbit coupling, and then the isotropic Eliashberg equations, with an assumed μ* of 0.13, the conventional value (arXiv:cond-mat/9604124), which we take at the phonons' root mean square energy", "program": "dft", "known_error": "In our tests on 39 superconductors it gave 0.3 to 5.5 times the measured transition temperature, and typically 1.3 times, on 20 its λ was typically 1.5 times the value inferred from experiment, and a few metals that hardly superconduct, or don't, got transitions of up to 12 K."}, "notes": ["The mesh of phonons stands for a supercell 13 Å wide. The electrons' smearing of 0.4 eV, with which the phonons were calculated, can hide a weak charge-density wave. For the sums over the Fermi surface, the phonons and their coupling were interpolated onto a much denser mesh.", "Our own script gets the gap at 0 K, which is Δ and not 2Δ, from the isotropic transition by Mitrović's fit, the coherence length from that gap, and the penetration depth from λ and the plasma energy, as means over directions for a crystal without defects."], "caution": "Some of these results are doubtful; see the notes after them.", "values": {"electron_phonon_coupling_lambda": 0.42, "lambda_by_the_element_that_moves": {"Ba": 0.06, "Sr": 0.11, "Ga": 0.17, "Ge": 0.09}, "three_lowest_branches_share_of_lambda_percent": 41, "most_strongly_coupled_share_of_the_zone_that_gives_half_of_lambda_percent": 40, "superconducting_temperature_K": 0.3, "superconducting_temperature_at_other_mu_star_K": {"0.10": 0.65, "0.16": 0.11}, "superconducting_temperature_anisotropic_K": 0.41, "superconducting_temperature_by_mcmillans_formula_K": 0.34, "superconducting_temperature_by_allen_and_dynes_formula_K": 0.34, "superconducting_gap_meV": 0.046, "london_penetration_depth_nm": 100, "coherence_length_nm": 1500, "sommerfeld_coefficient_with_phonon_enhancement_mJ_per_K2_per_mol_of_formula_units": 6.3, "states_of_both_spins_at_fermi_level_per_eV_per_atom": 0.27, "plasma_energy_eV": 2.3, "root_mean_square_fermi_speed_1e6_m_per_s": 0.48, "coupling_weighted_logarithmic_mean_phonon_energy_meV": 10, "coupling_weighted_root_mean_square_phonon_energy_meV": 12, "lambda_times_mean_square_phonon_energy_meV2": 62, "phonon_energy_below_which_half_of_lambda_lies_meV": 9.6, "highest_phonon_energy_meV": 29}, "structure": {"cell": {"a": 4.263, "b": 4.955, "c": 19.05}, "sites": [["Ba", "2a", 0, 0, 0], ["Sr", "4j", 0.5, 0, 0.1833], ["Ga", "4i", 0, 0, 0.4344], ["Ge", "4j", 0.5, 0, 0.3589]], "relaxed_in": "r²SCAN", "starting_structure": "a calculated one, made by putting other elements into a structure from the Materials Project or the Crystallography Open Database and relaxing it with the learned potential PET-OMat"}, "ground_state": {"method": "r²SCAN", "program": "dft", "energy_above_hull_meV_per_atom": 3, "magnetic_order": "none"}, "notes_on_the_results": {"notes": ["The anisotropic transition temperature is from equations that let the gap vary over the Fermi surface, and follow the density of states away from the Fermi level. At a quarter of that temperature, the middle 90% of the states at the Fermi level have gaps of 0.027 to 0.074 meV, a spread of 82% of their mean. With a transition under 1 K, that spread is unsure, and isn't among the values.", "With an eighth of the points on the mesh for the Fermi surface, λ comes out within 1%, and the transition within 0.1 K. The full mesh's density of states is within 3% of the converged one. The phonons' own mesh wasn't refined. The phonons were calculated directly at none of the wavevectors that would double the primitive cell, so an instability there could be missed."]}, "run_times": {"this_property": ["r²SCAN single point, 2 runs (7 atoms): 7 s (48 k-points) and 27 s (480 k-points) on 4 vCPUs (Intel Xeon).", "r²SCAN relaxation (7 atoms, 240 k-points, 3 steps): 14 s on 16 vCPUs (Intel Xeon).", "r²SCAN DFPT electron–phonon coupling with its ground state, Boltzmann resistivity and Eliashberg equations (7 atoms, 243 k-points, 9-point q-mesh, 4,608-point fine k- and q-mesh): 27 min on 60 vCPUs (Intel Xeon).", "Together these used 27 vCPU-hours."]}}